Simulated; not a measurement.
{"formula": "Zr3(AsO4)4(O2)2", "space_group": "P-1", "property": "refractive index and optical absorption", "method": {"name": "r²SCAN by independent particles, moved to HSE06's gap, without excitons, local fields, phonons or spin–orbit coupling", "program": "dft", "known_error": "We have no test on magnets, and in our tests on 54 other crystals with direct gaps over 1.2 eV, it missed the refractive index measured below the gap by 3% on average."}, "notes": ["In a magnet one shift for all transitions is crude, and those within an ion's own shell, which colour many such crystals, are missing.", "The onsets share the error of HSE06's gap. We have no test on such magnets, and in our tests on 44 magnetic insulators of 3d metals HSE06 missed the measured gap by 0.7 eV on average.", "Coordinates of k are in the reciprocal axes of the conventional cell.", "The remaining notes are on the crystal's structure and ground state.", "Where the moments lie on non-metals, the gap in r²SCAN can be far narrower than a hybrid functional's.", "r²SCAN can choose the wrong magnetic order, or give one to a crystal that really has none."], "structure": {"cell": {"a": 5.564, "b": 8.879, "c": 9.444, "alpha": 111.51, "beta": 90.56, "gamma": 90.64}, "sites": [["Zr", "1a", 0, 0, 0], ["Zr", "2i", 0.2748, 0.7251, 0.4235], ["As", "2i", 0.2065, 0.3115, 0.3444], ["As", "2i", 0.2393, 0.1339, 0.7073], ["O", "2i", 0.0236, 0.2626, 0.704], ["O", "2i", 0.0712, 0.6738, 0.5866], ["O", "2i", 0.182, 0.0812, 0.8601], ["O", "2i", 0.1955, 0.1546, 0.1732], ["O", "2i", 0.2363, 0.9674, 0.5506], ["O", "2i", 0.2647, 0.6471, 0.9335], ["O", "2i", 0.2856, 0.79, 0.96], ["O", "2i", 0.2869, 0.4754, 0.3074], ["O", "2i", 0.4101, 0.2716, 0.4557], ["O", "2i", 0.4905, 0.7742, 0.2637]], "relaxed_in": "r²SCAN", "starting_structure": "a calculated one from the Alexandria database"}, "values": {"refractive_index_at_long_wavelengths": 1.68, "electronic_permittivity": 2.82, "refractive_index_at_589_nm": 1.7, "refractive_index_at_589_nm_by_polarisation": {"at 21° from a": 1.67, "at 12° from c": 1.69, "at 24° from b": 1.74}, "birefringence_at_long_wavelengths": 0.067, "birefringence_at_589_nm": 0.07, "abbe_number": 33, "onset_of_direct_absorption_at_1_per_μm_eV": 3.24, "onset_above_band_gap_eV": 0.08, "onset_of_direct_absorption_at_10_per_μm_eV": 6.88, "direct_absorption_at_589_nm_per_μm": 0, "efficiency_of_an_ideal_solar_cell_0.5_μm_thick_by_direct_absorption_percent": 2.1}, "ground_state": {"method": "r²SCAN", "program": "dft", "energy_above_hull_meV_per_atom": 74, "magnetic_order": "antiferromagnetic"}, "notes_on_the_results": {"notes": ["Every transition is moved up by 1.51 eV, which makes the least direct gap 3.16 eV, as in HSE06. That is also its band gap, to within 0.02 eV.", "The transition across r²SCAN's least direct gap, at the zone-boundary point k = (0.5, −0.5, 0.5), is forbidden or nearly so: its Kane energy 2|p|²/m is under 0.01 eV. No transition at that point up to 3.0 eV higher has a mean Kane energy of 1 eV.", "Some polarisation reaches 1 per μm at 3.20 eV, and at 3.50 eV all of them do, a spread of 0.29 eV. The first polarisation lies at 43° from a and the last at 39° from c, 81° apart. In between, the strongest absorption falls back to 1.5 per μm, at 3.32 eV.", "Up to 10 eV, the mean ε₂, smoothed by 0.1 eV, has peaks of 0.27 at 4.8 eV, 3.9 at 7.8 eV and 4.4 at 9.2 eV.", "Sunlight (AM1.5G) offers 1.2 mA/cm² above the band gap of 3.15 eV, of which a film 500 nm thick on a mirror, with no reflection at its front, absorbs 0.8. With only the radiative loss of a perfect absorber with that gap, a film's efficiency would be 2.1%."]}, "run_times": {"this_property": ["HSE06 single point (27 atoms, 16 k-points, spin-polarised): 55 s on 16 vCPUs (AMD EPYC).", "r²SCAN single point with independent-particle optics (27 atoms, 96 k-points, 212 bands, k·p interpolation between the k-points, spin-polarised): 2.8 min on 16 vCPUs (AMD EPYC).", "r²SCAN single point with independent-particle optics (27 atoms, 96 k-points, 1 k-point for the optics, 55 empty bands, spin-polarised): 2.6 min on 16 vCPUs (AMD EPYC).", "Together these used 1.7 vCPU-hours."]}}